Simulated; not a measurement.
{"formula": "Ru2GaAs", "space_group": "P4/mmm", "property": "optical response and colour of a metal", "method": {"name": "r²SCAN", "program": "dft", "known_error": "In our tests on 21 metals, its reflectance near 633 nm missed the measured one by 4 percentage points in the median, but by 19 to 28 in copper, TiN and AuAl₂, and in an earlier test by 38 in VN."}, "notes": ["The spectrum is that of independent particles, without local fields or spin–orbit coupling. The free electrons' damping isn't calculated, but taken as 0.1 eV. The transitions between bands are smeared by 0.1 eV, and their lifetimes, which would smooth peaks and dips, are left out.", "A reflectance is a flat surface's at normal incidence, and the colour is that of its mirror reflection in daylight. They and ε are means over polarisations. The film is free-standing and has that mean ε, and the sunlight is AM1.5G. The sphere is far smaller than the wavelength, and a value for a range is a mean over photon energy.", "The lowest plasmon is taken as the first energy at which ε₁ rises through zero with an ε₂ under 2, or under 5 if that zero is sharp. The strongest peak of energy loss can lie far higher. Over 8 eV ε₁ often grazes zero, so the plasmon can be many eV wide, and another zero could have counted. Its energy hasn't been tested against measurement."], "values": {"unscreened_plasma_energy_of_free_electrons_eV": 6.3, "least_unscreened_plasma_energy_over_polarisations_eV": 5.36, "polarisation_of_plasmon_and_onset": "across c", "lowest_plasmon_eV": 22.29, "interband_onset_eV": null, "reflectance_percent": {"450 nm": 56, "550 nm": 52, "633 nm": 45, "650 nm": 44}, "permittivity_at_633_nm": {"ε1": 12, "ε2": 16}, "interband_ε2": {"0.5 eV": 20, "0.75 eV": 9.2, "1 eV": 8.0, "1.25 eV": 10, "1.5 eV": 12, "2 eV": 16, "3 eV": 22, "5 eV": 7.0}, "colour_CIELAB": {"L*": 77, "a*": -4, "b*": -5, "C*": 7}, "sunlight_absorbed_by_an_opaque_piece_percent": 44, "daylight_through_a_10_nm_film_percent": 20, "width_of_hyperbolic_range_eV": 0.0, "absorption_of_a_small_sphere_in_water_um2_per_um3": {"400 to 700 nm": 9.5, "700 to 1350 nm": 7.6}, "mean_interband_ε2_from_800_to_2500_nm": 11}, "structure": {"cell": {"a": 3.01, "c": 6.052}, "sites": [["Ru", "2g", 0, 0, 0.2558], ["Ga", "1c", 0.5, 0.5, 0], ["As", "1d", 0.5, 0.5, 0.5]], "relaxed_in": "r²SCAN", "starting_structure": "a calculated one from the Alexandria database"}, "ground_state": {"method": "r²SCAN", "program": "dft", "energy_above_hull_meV_per_atom": 98, "magnetic_order": "none"}, "notes_on_the_results": {"notes": ["The free electrons' plasma energy is 6.30 eV (6.7 across c and 5.4 along c). The plasmon is given for light polarised across c, where the crystal conducts best. That polarisation's ε₁ first rises through zero at 1.44 eV, but with an ε₂ of 14 that is too damped to count as a plasmon. The lowest zero that is sharp, or has little loss, is the plasmon at 22.29 eV.", "Up to 8 eV, the mean ε₂ of the transitions between bands has local peaks of 27 at 2.6 eV and 14 at 6.6 eV. For light polarised across c, the ε₂ of the transitions between bands is already over 1 at 0.3 eV, the lowest energy that is looked at, so no onset is given. A clear window, in which it stays under 1 just above the plasmon, is looked for only where the plasmon lies under 5 eV.", "Between 0.5 and 5 eV, a small sphere of it in water absorbs with its most prominent peak at 4.47 eV, where its cross-section for each volume is 62 μm² per μm³ and ε is −1.7 + 7.1i. The sphere's plasmon needs ε₁ near −3.5 and a small ε₂.", "From 2.59 eV to 2.93 eV, ε₁ is negative for one polarisation and positive for another, and that is the widest of several such stretches. But to count as hyperbolic it has to be larger in size than ε₂ in both, and no such range is 0.05 eV wide. Within that stretch it comes nearest at 2.76 eV, where ε is −1.4 + 20i across c and 11 + 34i along c."]}, "run_times": {"this_property": ["r²SCAN single point with independent-particle optics (4 atoms, 980 k-points, 245-point k-mesh for the optics, 59 bands, k·p interpolation between the k-points): 35 s on 4 vCPUs (Intel Xeon)."]}}